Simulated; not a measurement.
{"formula": "Cs2TlCu2Cl6", "space_group": "C2/m", "property": "electric field gradients and quadrupole couplings", "method": {"name": "r²SCAN+U+rVV10 (U = 3 eV on Cu)", "program": "dft", "known_error": "In our tests on 74 crystals, none a known magnet or with a U, 83 quadrupole couplings lay typically 10% from the measured ones, but small ones can be far off, and in four salts with nearly degenerate d orbitals Fe's Mössbauer splittings were mostly 1.6 to 3 times too large."}, "notes": ["The gradients are for atoms at rest. Vzz is the tensor's principal value of largest size. A coupling is the size of eQVzz/h, for the isotope's tabulated quadrupole moment Q (Stone, IAEA, INDC(NDS)-0833, 2021). A site's number counts its element's sites in the structure's order.", "Spin–orbit coupling is left out, which can move the gradients at and beside Tl. In our tests it moved some heavy elements' by next to nothing, and Bi's in Bi₂Se₃ by over half.", "We haven't compared a gradient at Tl with measurement, so the known error doesn't cover it."], "caution": "Some of these results are doubtful; see the notes after them.", "structure": {"cell": {"a": 13.27, "b": 7.464, "c": 7.497, "beta": 119.18}, "sites": [["Cs", "4i", 0.2319, 0, 0.7116], ["Tl", "2a", 0, 0, 0], ["Cu", "4i", 0.4359, 0, 0.3066], ["Cl", "4i", 0.2496, 0, 0.2093], ["Cl", "8j", 0.0314, 0.2596, 0.2929]], "relaxed_in": "r²SCAN+U+rVV10 (U = 3 eV on Cu)", "starting_structure": "a calculated one from the Alexandria database"}, "values": {"sites": {"Cs": {"Vzz_1e21_V_per_m2": 0.74, "asymmetry": 0.87, "isotope": "133Cs", "quadrupole_coupling_size_MHz": 0.062, "highest_NQR_line_MHz": 0.012}, "Tl": {"Vzz_1e21_V_per_m2": 9.8, "asymmetry": 0.11}, "Cu": {"Vzz_1e21_V_per_m2": 8.43, "asymmetry": 0.19, "Vzz_axis": "at 78° to its shortest bond (to Cl)", "isotope": "63Cu", "quadrupole_coupling_size_MHz": 44.9, "highest_NQR_line_MHz": 22.6}, "Cl1": {"Vzz_1e21_V_per_m2": 11.3, "asymmetry": 0.07, "isotope": "35Cl", "quadrupole_coupling_size_MHz": 22.3, "highest_NQR_line_MHz": 11.2}, "Cl2": {"Vzz_1e21_V_per_m2": 12.3, "asymmetry": 0.39, "isotope": "35Cl", "quadrupole_coupling_size_MHz": 24.3, "highest_NQR_line_MHz": 12.4}}}, "ground_state": {"method": "r²SCAN+U+rVV10", "program": "dft", "energy_above_hull_meV_per_atom": 57, "magnetic_order": "none"}, "notes_on_the_results": {"notes": ["By Löwdin's projections, Cu's d orbitals hold 9.82 electrons, and dxy + dx²−y² − (dxz + dyz)/2 − dz² is −0.04, with z along the axis of Vzz. These counts move charge from anions to cations, so they compare only between sites with like neighbours, and to about 0.03 electron. A positive imbalance makes Vzz more positive, but uneven p orbitals, which aren't counted, often outweigh it.", "At Cs, Tl, Cl1 and Cl2, a coarser mesh of k-points may change the gradient by up to a quarter, or by 0.04 × 10²¹ V/m² where it is small.", "Where the asymmetry is near 1, Vzz's sign and axis say little.", "The remaining notes are on the crystal's structure and ground state.", "The crystal's relaxation moved far from the starting structure.", "The ground state's Fermi level lies about 0.4 eV below a gap of about 2.6 eV, with 1 hole between them for every 11 atoms.", "The crystal comes out as a metal with its U, which suits insulators: a U favours moments, and an order of charges or orbitals that would open a gap can be missed."]}, "run_times": {"this_property": ["r²SCAN+U+rVV10 single point with electric field gradients, 2 runs (11 atoms): 20 s (294 k-points) and 40 s (675 k-points) on 16 vCPUs (Intel Xeon).", "r²SCAN+U+rVV10 single point (11 atoms, 294 k-points): 34 s on 16 vCPUs (Intel Xeon).", "Together these used 25 vCPU-minutes."]}}